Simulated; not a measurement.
{"formula": "Sr3CaI8", "space_group": "R-3m", "property": "band gap", "method": {"name": "HSE06, without phonons or spin–orbit coupling, but for the values that name the coupling", "program": "dft"}, "notes": ["The change that spin–orbit coupling makes to the gap is from HSE06 made self-consistent with it."], "caution": "The crystal's structure or ground state is in some doubt; see the notes after the results.", "values": {"band_gap_eV": 4.5, "gap_type": "direct", "valence_top_at": "Γ", "conduction_bottom_at": "Γ", "least_direct_gap_eV": 4.5, "band_gap_with_spin_orbit_eV": 4.22, "least_direct_gap_with_spin_orbit_eV": 4.22}, "structure": {"cell": {"a": 9.376, "c": 20.917}, "sites": [["Sr", "9d", 0.5, 0, 0.5], ["Ca", "3b", 0, 0, 0.5], ["I", "6c", 0, 0, 0.2535], ["I", "18h", 0.1605, 0.8395, 0.5851]], "relaxed_in": "r²SCAN+rVV10", "starting_structure": "a calculated one from the Alexandria database"}, "ground_state": {"method": "r²SCAN+rVV10", "program": "dft", "energy_above_hull_meV_per_atom": 14, "band_gap_eV": 3.91, "band_gap_with_spin_orbit_eV": 3.66, "magnetic_order": "none"}, "notes_on_the_results": {"notes": ["The remaining notes are on the crystal's structure and ground state.", "Learned potentials relaxed some other structures of this formula and put them higher, and DFT didn't calculate them, so one may still be lower."], "on_the_method": {"known_error": "In our tests on ten ionic halides to which it gave 4 to 6 eV, HSE06 was 1.1 to 2.6 eV narrower than the measured band gap."}}, "run_times": {"this_property": ["HSE06 single point with band energies (12 atoms, 16 k-points, bands at 2 k-points): 24 s on 16 vCPUs (Intel Xeon).", "HSE06 single point (12 atoms, 9 k-points): 16 s on 16 vCPUs (Intel Xeon).", "HSE06+SOC single point (12 atoms, 9 k-points): 90 s on 16 vCPUs (Intel Xeon).", "Together these used 35 vCPU-minutes."]}}